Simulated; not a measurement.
{"formula": "Na2MnSnI6", "space_group": "R3", "property": "band gap", "method": {"name": "HSE06, without phonons or spin–orbit coupling, but for the values that name the coupling", "program": "dft", "known_error": "We have no test on such magnets, and in our tests on 44 magnetic insulators of 3d metals HSE06 missed the measured gap by 0.7 eV on average."}, "notes": ["Whether the gap is direct is judged in the zone of the magnetic cell, which is twice as large as the crystal's primitive cell and folds its bands.", "Excitations within a partly filled d shell can absorb light far below this gap.", "That is with the moments along c, and is only an estimate, since a magnet's band edges may be other states in the two methods.", "The remaining notes are on the crystal's structure and ground state.", "r²SCAN+U+rVV10 can choose the wrong magnetic order, or give one to a crystal that really has none."], "caution": "The crystal's structure or ground state is in some doubt; see the notes after the results.", "values": {"band_gap_eV": 2.93, "gap_type": "indirect", "least_direct_gap_eV": 2.99, "band_gap_with_spin_orbit_eV": 2.8, "sizes_of_the_largest_moments_within_atomic_spheres_μB": {"Mn": 4.62}}, "structure": {"cell": {"a": 7.74, "c": 21.05}, "sites": [["Na", "3a", 0, 0, 0], ["Na", "3a", 0, 0, 0.4942], ["Mn", "3a", 0, 0, 0.6846], ["Sn", "3a", 0, 0, 0.1866], ["I", "9b", 0.0094, 0.3615, 0.4252], ["I", "9b", 0.0341, 0.6764, 0.2648]], "relaxed_in": "r²SCAN+U+rVV10 (U = 1.7 eV on Mn)", "starting_structure": "a calculated one from the Alexandria database"}, "ground_state": {"method": "r²SCAN+U+rVV10", "program": "dft", "energy_above_hull_meV_per_atom": 46, "band_gap_eV": 2.52, "band_gap_with_spin_orbit_eV": 2.39, "magnetic_order": "antiferromagnetic"}, "notes_on_the_results": {"notes": ["The gap with spin–orbit coupling is HSE06's, less the 0.13 eV that the coupling takes from the gap in r²SCAN+U+rVV10 on this structure.", "The remaining notes are on the crystal's structure and ground state.", "The ground state's band edges weren't searched for again with spin–orbit coupling, so its gap with that may be too wide."]}, "run_times": {"this_property": ["HSE06 single point with band energies (20 atoms, 12 k-points, bands at 6 k-points, spin-polarised): 5.0 min on 32 vCPUs (Intel Xeon).", "PBEsol+U single point (20 atoms, 4 k-points, spin-polarised): 22 s on 4 vCPUs (Intel Xeon).", "HSE06 single point (20 atoms, 12 k-points, spin-polarised): 58 s on 32 vCPUs (Intel Xeon).", "Together these used 3.2 vCPU-hours."]}}